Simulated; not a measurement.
{"formula": "Mg14InBi", "space_group": "P-6m2", "property": "optical response and colour of a metal", "method": {"name": "r²SCAN", "program": "dft", "known_error": "In our tests on 21 metals, its reflectance near 633 nm missed the measured one by 4 percentage points in the median, but by 19 to 28 in copper, TiN and AuAl₂, and in an earlier test by 38 in VN."}, "notes": ["The spectrum is that of independent particles, without local fields or spin–orbit coupling. The free electrons' damping isn't calculated, but taken as 0.1 eV. The transitions between bands are smeared by 0.1 eV, and their lifetimes, which would smooth peaks and dips, are left out.", "A reflectance is a flat surface's at normal incidence, and the colour is that of its mirror reflection in daylight. They and ε are means over polarisations. The film is free-standing and has that mean ε, and the sunlight is AM1.5G. The sphere is far smaller than the wavelength, and a value for a range is a mean over photon energy.", "The lowest plasmon is taken as the first energy at which ε₁ rises through zero with an ε₂ under 2, or under 5 if that zero is sharp. The strongest peak of energy loss can lie far higher. Over 8 eV ε₁ often grazes zero, so the plasmon can be many eV wide, and another zero could have counted. Its energy hasn't been tested against measurement."], "caution": "The crystal's structure or ground state is in some doubt; see the notes after the results.", "values": {"unscreened_plasma_energy_of_free_electrons_eV": 4.83, "least_unscreened_plasma_energy_over_polarisations_eV": 4.62, "polarisation_of_plasmon_and_onset": "along c", "lowest_plasmon_eV": 11.26, "interband_onset_eV": null, "reflectance_percent": {"450 nm": 86, "550 nm": 86, "633 nm": 85, "650 nm": 85}, "permittivity_at_633_nm": {"ε1": -32, "ε2": 18}, "interband_ε2": {"0.5 eV": 168, "0.75 eV": 109, "1 eV": 70, "1.25 eV": 52, "1.5 eV": 39, "2 eV": 16, "3 eV": 4.6, "5 eV": 0.93}, "plasmonic_quality_−ε1/ε2_at_633_nm": 1.8, "colour_CIELAB": {"L*": 94, "a*": 0, "b*": 0, "C*": 0}, "sunlight_absorbed_by_an_opaque_piece_percent": 15, "daylight_through_a_10_nm_film_percent": 18, "width_of_hyperbolic_range_eV": 0.0, "absorption_of_a_small_sphere_in_water_um2_per_um3": {"400 to 700 nm": 6.2, "700 to 1350 nm": 1.7}, "mean_interband_ε2_from_800_to_2500_nm": 80}, "structure": {"cell": {"a": 6.378, "c": 10.414}, "sites": [["Mg", "2g", 0, 0, 0.2506], ["Mg", "3j", 0.8342, 0.1658, 0], ["Mg", "3k", 0.8338, 0.1662, 0.5], ["Mg", "6n", 0.5027, 0.4973, 0.2458], ["In", "1c", "1/3", "2/3", 0], ["Bi", "1d", "1/3", "2/3", 0.5]], "relaxed_in": "r²SCAN", "starting_structure": "a calculated one, made by putting other elements into a structure from the Materials Project or the Crystallography Open Database and relaxing it with the learned potential PET-OMat"}, "ground_state": {"method": "r²SCAN", "program": "dft", "energy_above_hull_meV_per_atom": 39, "magnetic_order": "none"}, "notes_on_the_results": {"notes": ["The free electrons' plasma energy is 4.83 eV (4.6 across c and 5.2 along c). The plasmon is given for light polarised along c, where the crystal conducts best. With the transitions between bands, the lowest plasmon lies at 11.26 eV, where that polarisation's ε₁ rises through zero and ε₂, with the free electrons' part, is 0.09.", "For light polarised along c, the ε₂ of the transitions between bands is already over 1 at 0.3 eV, the lowest energy that is looked at, so no onset is given. A clear window, in which it stays under 1 just above the plasmon, is looked for only where the plasmon lies under 5 eV.", "At 633 nm, depending on the polarisation, it reflects 84% across c and 88% along c, a contrast of 3 points by the unrounded values.", "The absorption of a small sphere of it in water has no strong, clear peak between 0.5 and 5 eV, but rises to 240 μm² per μm³ by 5 eV. The sphere's plasmon needs ε₁ near −3.5 and a small ε₂.", "The remaining notes are on the crystal's structure and ground state.", "Another structure of this formula, one from Alexandria in space group P4/mmm, lies 7 meV per atom below the crystal."]}, "run_times": {"this_property": ["r²SCAN single point with independent-particle optics (16 atoms, 245 k-points, 192 bands, k·p interpolation between the k-points): 2.5 min on 4 vCPUs (AMD EPYC)."]}}